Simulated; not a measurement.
{"formula": "K2SrCdSb2", "space_group": "Pmc2_1", "property": "second-order optical susceptibility", "method": {"name": "r²SCAN perturbation theory to third order, for the electrons at low frequency with the ions held, on the structure from r²SCAN+rVV10", "program": "The DFT code, with our own scripts for the figures over directions", "known_error": "In our tests on CdTe, ZnGeP₂, GaAs and ZnO, whose gaps in r²SCAN are under 1.5 eV, the largest entries were 1.2, 1.2, 1.35 and 3.2 times those measured with infrared light (ZnO's by Zu et al., arXiv:2304.14532), and a smaller entry was far rougher."}, "notes": ["The response has local fields but no excitons, and keeps r²SCAN's own gap, which is about 0.7 eV on its k-mesh, though a mesh can miss the band edges.", "d is half of χ⁽²⁾, in Voigt's notation with x, y and z along a, b and c. Symmetry, and Kleinman's at low frequency, gives the entries that aren't listed, and all change sign in the inverted crystal.", "A powder's d is Kurtz and Perry's root mean square over orientations, which ignores phase matching. The largest d is a size, without its sign.", "The values leave out spin–orbit coupling.", "The remaining notes are on the crystal's structure and ground state.", "Without spin–orbit coupling, a narrow gap in r²SCAN+rVV10 of a compound of Sb, Te, Hg or Tl can be too wide as well as too narrow.", "With spin–orbit coupling a gap in r²SCAN+rVV10 is usually too narrow, so it needn't be nearer the real one than the gap without."], "structure": {"cell": {"a": 4.942, "b": 9.827, "c": 8.185}, "sites": [["K", "2a", 0, 0.1616, 0], ["K", "2b", 0.5, 0.0761, 0.3141], ["Sr", "2a", 0, 0.4544, 0.343], ["Cd", "2b", 0.5, 0.3241, 0.6884], ["Sb", "2a", 0, 0.1844, 0.5904], ["Sb", "2b", 0.5, 0.3898, 0.0576]], "relaxed_in": "r²SCAN+rVV10", "starting_structure": "a calculated one from the Materials Project"}, "values": {"powder_d_pm_per_V": 36.0, "largest_d_with_pump_and_harmonic_polarised_alike_pm_per_V": 76.4, "light_polarised_for_that_d": "along c", "d_pm_per_V": {"d33": 76.4, "d32": -30.1, "d31": 12.8}, "refractive_indices_for_light_polarised": {"along a": 3.066, "along b": 2.698, "along c": 3.029}, "miller_ratio_pm_per_V": 0.081}, "ground_state": {"method": "r²SCAN+rVV10", "program": "dft", "energy_above_hull_meV_per_atom": 0, "magnetic_order": "none"}, "notes_on_the_results": {"notes": ["Miller's ratio is the powder's d over the cube of the mean linear susceptibility. The run bounds its own numerical error at 0.19 pm/V in an entry of d."]}, "run_times": {"this_property": ["r²SCAN DFPT Raman tensors and χ⁽²⁾ with their ground state (12 atoms, 45 k-points, 385-point k-mesh for the density and further k-points of its own for the field's response): 28 min on 16 vCPUs (Intel Xeon)."]}}